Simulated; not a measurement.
{"formula": "Ba5Nb4O15", "space_group": "P-3m1", "property": "barrier to an ion's migration", "of": {"ion": "Ba", "charge": 2, "mechanism": "vacancy", "path": "the easiest"}, "method": {"name": "r²SCAN in a supercell, on paths from nudged elastic bands in the learned potential PET-MAD", "program": "The DFT code, with UPET 0.3.1 and ASE 3.30 for the paths", "known_error": "For doubly charged ions in crystals without moments we have compared only four barriers with measurements, which plain r²SCAN missed by 0.1 to 0.3 eV, three of them too low."}, "notes": ["The barrier is the least energy, above the lowest form of one isolated vacancy, at which the hops that were found join into an endless path. The energy to make the vacancy, its binding to other defects, and zero-point motion are left out.", "The supercell has 72 atoms and repeats every 10.1 Å, with the crystal's lattice held. The vacancy is made by removing Ba²⁺, against a uniform background charge, so no polaron goes with it.", "The potential's own values, the neighbours at the saddle and the size corrections come from structures that the learned potential PET-MAD relaxed and DFT didn't. The potential was trained on r²SCAN, and has no notion of charge.", "Each energy has its own size correction, for the strain between the defect and its periodic copies, which the potential finds in a cell of 216 atoms. By a sum over point charges, the charge's interaction with its copies makes the barrier too high by about 0.9 eV divided by the static permittivity, which wasn't calculated.", "An element's sites are numbered in the order in which the structure lists them.", "Fixed settings of the search for hops, unless a run says otherwise: BFGS relaxes the defect's forms to 0.015 eV/Å or for 150 steps, whichever comes first. A band starts with 5 to 9 images between its ends, and has springs of 1 eV/Å² and the improved tangent. FIRE moves it to 0.3 eV/Å or for 25 steps, and then, with its top image climbing and looser limits for the others, to 0.04 eV/Å or for 80 steps. A band that passes a resting place is split there. A top image that hasn't settled is then moved on its own, by BFGS. A hop is given up if its ends relax to other places, if over 0.12 eV/Å is left on its top image, or if an atom jumps over 2.2 Å between images. In a larger cell BFGS relaxes each form and saddle to 0.01 eV/Å or for 110 steps, with a saddle kept from moving along its band. Any band still running 120 minutes into the search is stopped, and so is any relaxation at 180 minutes.", "Fixed settings of DFT's correction of a hop: it takes up to 10 quasi-Newton steps, which start from the potential's force constants and move no atom over 0.2 Å. They end once the next is predicted to change the energy by under 0.02 eV, or 0.06 after the last that is allowed, and that change is added. A saddle whose first forces reach 0.15 eV/Å (rms) is also tested by a step off it, if any step is left.", "The remaining notes are on the crystal's structure and ground state.", "In a wide-gap oxide of Ti, V, Nb, Ta, Mo or W, the gap in r²SCAN is typically 0 to 15% below the measured edge of absorption, by our tests."], "caution": "Some of these results are doubtful; see the notes after them.", "values": {"barrier_eV": 1.13, "path_crosses_the_crystal": "in the ab plane", "hops_calculated_in_DFT": [{"between": "Ba3 and Ba3", "length_Å": 3.75, "saddle_above_the_lowest_form_eV": 1.13}], "energy_above_the_lowest_form_eV": {"Ba3": 0.0, "Ba1": 0.04}, "neighbours_of_the_moving_ion": {"at_the_limiting_saddle": "4 O at 2.48 Å", "nearest_other_atom_there": "O at 3.56 Å", "nearest_O_there_had_they_not_moved": "2.16 Å", "nearest_O_when_it_is_on_its_lattice_site": "9 at 2.76 to 2.95 Å"}, "size_correction_in_the_barrier_eV": 0.0, "by_the_learned_potential_alone": {"barrier_eV": 1.12, "energies_along_the_limiting_hop_without_size_correction_eV": [0.0, 0.26, 0.79, 1.12, 0.77, 0.26, 0.02], "limiting_hop_bows_by_Å": 0.0}}, "structure": {"cell": {"a": 5.812, "c": 11.82}, "sites": [["Ba", "1a", 0, 0, 0], ["Ba", "2d", "1/3", "2/3", 0.2084], ["Ba", "2d", "1/3", "2/3", 0.5708], ["Nb", "2c", 0, 0, 0.3169], ["Nb", "2d", "1/3", "2/3", 0.8949], ["O", "3e", 0.5, 0, 0], ["O", "6i", 0.1634, 0.8366, 0.387], ["O", "6i", 0.1697, 0.8303, 0.8082]], "relaxed_in": "r²SCAN", "starting_structure": "a measured one from the Crystallography Open Database"}, "ground_state": {"method": "r²SCAN", "program": "dft", "energy_above_hull_meV_per_atom": 0, "magnetic_order": "none"}, "notes_on_the_results": {"notes": ["As the potential relaxes it, without DFT, the vacancy is lowest at Ba3. It is 0.01 eV higher at Ba1 and 0.24 eV higher at Ba2.", "For the lowest vacancy, the limiting saddle and the other form, DFT's energy is that of a structure which the potential relaxed and DFT didn't, since DFT's forces on it were already small.", "On the potential's vacancy and saddle, r²SCAN found forces of 0.07 eV/Å (rms), so small that the energy to be gained by relaxing was only estimated.", "Joining hops into one network in all three directions takes 4.55 eV, by a calculation that rests partly on structures which only the potential relaxed.", "In the supercell the potential has 1.12 eV for the saddle that limits its own easiest path, and on the same structures, with no atom moved, a second potential, PET-OMat, has 1.46 eV.", "The search follows a limited number of forms and hops, and can miss a lower path. Of 9 candidate hops, 4 were followed to a saddle."]}, "run_times": {"this_property": ["The learned potential PET-MAD, relaxations and nudged elastic bands for a vacancy's hops (71 atoms, at least 4 paths, minima and saddles relaxed again with 215 atoms): 6.6 min on 16 vCPUs (AMD EPYC).", "The learned potential PET-MAD, finite-difference Hessian to precondition DFT's steps, 3 runs (71 atoms): 62 to 71 s each on 4 vCPUs (AMD EPYC), summing to 3.4 min.", "r²SCAN single point, 3 runs (71 atoms, 1 k-point, charged cell): 17 to 20 s each on 4 vCPUs (AMD EPYC), summing to 55 s.", "Together these used 2.1 vCPU-hours."]}}